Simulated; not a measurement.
{"step": "SiHCl2* → SiHCl* + Cl*", "face": "tetragonal MoSi₂(110)", "about": "Part of a network of reactions for the thermal atomic layer deposition of MoSi2 on itself. The slab was cut from the crystal at rev-vdW-DF2's lattice (a = 3.215, c = 7.867 Å), and is 6.8 Å thick, with its lowest 50% of atoms held and Mo and Si outermost. In rev-vdW-DF2 its surface energy is 8% above that of the lowest face that was tried, (112), at chemical potentials midway between those of the film's equilibria with its two neighbouring solids. In rev-vdW-DF2's tests of this slab with Cl, CO and an adatom, a finer k-mesh than the energies' moved an energy of adsorption by up to 0.005 eV (0.2%), a wider cell (where the site was the same) by 0.007 eV (0.3%), and more held layers by 0.04 eV (2.1%), where the percentages are of those energies' mean size. The film is taken to be this form of the crystal, though it may grow in another, or be amorphous.", "method": "Plane-wave PAW DFT in our DFT code. rev-vdW-DF2 made the structures and vibrations, from starts that learned potentials proposed, and r²SCAN+rVV10, optB88-vdW and RPBE are single points on those structures. optB88-vdW is close kin to rev-vdW-DF2, so their agreement shows little, and RPBE has no dispersion, so it binds large fragments too weakly. A star marks what is adsorbed. Each fragment is alone in its cell on a clean face, where a film that grows is crowded and rough. Energies are electronic, with no zero-point energy unless they say so. The slab is Mo28Si56, with its lowest 42 atoms held, in a cell of 1.25 nm² by 22.5 Å, with a dipole correction. Its k-mesh is 2×2 shifted for structures and 3×3 for energies, which are extrapolated from a Gaussian smearing of 0.2 eV. Each energy had a search for lower electronic states. rev-vdW-DF2's also tested for a magnet, and the other methods have spin only where it found one. Wavenumbers are with the slab held still, so by the reduced mass the stretch of a bond to one of its atoms is too low, by up to about half where that atom is much the lighter. Reactants and products are each at their lowest found, and apart, from runs that aren't among those timed here. Atoms count as bonded within 1.22 times the sum of their covalent radii plus 0.1 Å, and hollows of different stacking aren't told apart.", "search": "The learned potential PET-MAD began 18 scans and 40 guesses with the bonds half made, and refined the lowest, which it also tried at 24 other places. Another learned potential climbed from 32 copies of the lowest tops. DFT tried 4 of the lowest paths, and a lower one may exist. Moves between sites and conformers are taken to be faster than the step. One calculator jumped between all these structures, which is the likely cause of any warning on its trajectory's energy.", "known_errors": ["Against 15 barriers of small molecules on Ru, Rh, Ir and NiAl, derived from measurements (three are those of functionals that match molecular beams, one of them RPBE), the mean absolute error was 0.41 eV (46% of the mean size) in rev-vdW-DF2, 0.50 (55%) in r²SCAN+rVV10, 0.35 (39%) in optB88-vdW and 0.16 (18%) in RPBE. On average rev-vdW-DF2 put the 7 from the gas 0.56 eV (77%) too low, the 5 splittings on the surface 0.29 eV (31%) too low and the 3 recombinations 0.28 eV (22%) too high. In rev-vdW-DF2, 29 differences between them of over 0.2 eV (0.87 on average) were 58% off, and 86% had the right sign. So rev-vdW-DF2 missed our pass mark (0.2 eV and 25%, with differences under 50% off and 85% right in sign). RPBE met it. Trends between faces are barely tested. No measured case had a halogen, a precursor or a large ligand, or was on Mo or a silicide.", "A random 162 steps were searched again on PET-MAD alone, about three times as hard and from another seed. In rev-vdW-DF2 its top was over 0.1 eV lower (about 14% of a typical barrier) in 24, and that much higher in 11. Only 10 of the lower ones were converged saddles that lead to the products, and those were at most 0.5 eV lower.", "As a test of the program alone, VASP made r²SCAN+rVV10 single points on the same structures for 1099 steps of smaller fragments without spin. Its barriers differed from our DFT code's by a mean 0.004 eV (0.6% of their mean size), and by at most 0.03."], "outcome": "The top is a saddle that was converged on DFT's forces, with a negative curvature along its mode. DFT relaxations from its two sides gave the structures before and after it. Those could stop at 0.05 eV/Å, so either may be a shelf and no true minimum.", "top_above_the_reactants_eV": {"rev-vdW-DF2": 0.14, "r²SCAN+rVV10": 0.1, "optB88-vdW": 0.09, "RPBE": -0.06, "range": "0.20 eV, of values near zero (0.05 eV without RPBE)"}, "reaction_energy_eV": {"rev-vdW-DF2": -0.27, "r²SCAN+rVV10": -0.46, "optB88-vdW": -0.24, "RPBE": -0.54, "range": "0.30 eV, 79% of their mean size (0.22 eV without RPBE)", "signs": "agree"}, "rates": {"about": "By transition-state theory, at kT/h over the highest in free energy of the top and the two sides, with no tunnelling, diffusion or count of equivalent paths. Where two fragments meet, a constant is per site, and is to be multiplied by both coverages. The adsorbate's atoms vibrate harmonically on a rigid slab, with imaginary modes and those under 50 cm⁻¹ raised to that, which understates the entropy of what is loosely bound.", "°C": [200, 300, 400], "forward": {"rev-vdW-DF2_zero_point_change_to_the_top_eV": -0.01, "rev-vdW-DF2_prefactor_over_the_top_at_300_°C_per_s": "1.7e+13", "log10_rate_constant_per_s": {"rev-vdW-DF2": [11.9, 12.1, 12.3], "r²SCAN+rVV10": [12.3, 12.5, 12.6], "optB88-vdW": [12.3, 12.5, 12.6], "RPBE": [13.0, 13.1, 13.1], "range": [1.1, 1.0, 0.8], "range_without_RPBE": [0.4, 0.4, 0.3]}}, "backward": {"rev-vdW-DF2_zero_point_change_to_the_top_eV": 0.02, "rev-vdW-DF2_prefactor_over_the_top_at_300_°C_per_s": "6.5e+12", "log10_rate_constant_per_s": {"rev-vdW-DF2": [8.3, 9.1, 9.7], "r²SCAN+rVV10": [6.7, 7.8, 8.5], "optB88-vdW": [9.0, 9.7, 10.2], "RPBE": [6.5, 7.7, 8.5], "range": [2.5, 2.0, 1.7], "range_without_RPBE": [2.3, 1.9, 1.7]}}}, "in_rev-vdW-DF2": {"apart": {"SiHCl2*": "Cl to 1 Mo (×2); Si to 1 Mo and 1 Si", "Cl*": "Cl to 1 Mo", "SiHCl*": "Si to 2 Mo and 2 Si; H to 1 Mo"}, "along_the_path": {"before": {"eV_against_the_top_on_the_structures_mesh": -0.05, "parting_Cl1–Si2_Å": 2.4, "bonded": "Cl to 1 Mo; Si to 1 Mo"}, "top": {"eV_against_the_top_on_the_structures_mesh": 0.0, "parting_Cl1–Si2_Å": 3.02, "bonded": "Cl to 1 Mo; Si to 1 Mo"}, "after": {"eV_against_the_top_on_the_structures_mesh": -0.05, "parting_Cl1–Si2_Å": 3.72, "bonded": "Cl to 1 Mo; Si to 1 Mo"}}, "at_the_top": {"bonds_to_the_slab_Å": {"Cl1–Mo(s)": [2.48], "Si2–Mo(s)": [2.42]}, "own_bonds_Å": {"Si2–H3": 1.5, "Si2–Cl4": 2.1}, "bader_charge_e": -0.6, "bader_charges_e": {"Cl1": -0.59, "Si2": 1.36, "H3": -0.63, "Cl4": -0.74}, "work_function_eV": {"clean": 4.45, "with_it": 4.97}, "d_band_centre_of_the_bonded_atoms_when_clean_eV": -0.11, "largest_move_of_a_slab_atom_Å": 0.13, "wavenumbers_cm-1": "49i 32 46 69 124 140 232 291 486 515 761 2095", "structure_Å": "Cl1 0.00 0.00 2.35; Si2 0.61 2.96 2.24; H3 -0.50 2.91 3.25; Cl4 2.29 2.61 3.44; Mo(s) -0.13 -0.70 -0.02; Mo(s) 0.71 3.66 -0.07"}}, "notes": ["In RPBE the top lies below the reactants or the products, so the barrier is only the rise to the higher of those."], "run_times": ["a search for a fragment's poses with the learned potential PET-MAD (88 atoms): 380 s on 16 vCPUs (Intel Xeon).", "a search for a step's saddles with the learned potential PET-MAD (88 atoms): 657 s on 16 vCPUs (Intel Xeon).", "rev-vdW-DF2 search for a saddle and its ends in our DFT code, with the learned potential PET-MAD choosing the steps, 2 runs (88 atoms): 254 to 757 s each on 16 vCPUs (AMD EPYC, Intel Xeon).", "rev-vdW-DF2 relaxation of a slab in our DFT code (84 atoms): 23 s on 16 vCPUs (AMD EPYC).", "rev-vdW-DF2 single point on a slab in our DFT code, with a search for lower electronic states, 3 runs (84 to 88 atoms): 35 to 395 s each on 16 vCPUs (AMD EPYC, Intel Xeon).", "r²SCAN+rVV10 single point on a slab in our DFT code, with a search for lower electronic states, 2 runs (84 to 88 atoms): 158 to 251 s each on 16 vCPUs (Intel Xeon).", "optB88-vdW single point on a slab in our DFT code, with a search for lower electronic states, 2 runs (84 to 88 atoms): 47 to 63 s each on 16 vCPUs (Intel Xeon).", "RPBE single point on a slab in our DFT code, with a search for lower electronic states, 2 runs (84 to 88 atoms): 22 to 101 s each on 16 vCPUs (AMD EPYC, Intel Xeon).", "searches for saddles and their ends with a learned potential, and not DFT (88 atoms): 16 s on one shared H100.", "rev-vdW-DF2 force constants of an adsorbate by finite differences in our DFT code (88 atoms): 1,385 s on 16 vCPUs (Intel Xeon)."]}